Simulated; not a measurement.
{"formula": "SiC", "crystal": "3C-SiC", "space_group": "F-43m", "property": "how much a point defect lowers the lattice thermal conductivity", "of": {"defect": "Te on C's site", "site": "4c (0.25, 0.25, 0.25)", "charge": 1, "unpaired_electrons": 1, "guest's_distance_from_that_site_in_r²SCAN_Å": 0.0, "masses_amu": {"Te": 127.6, "C": 12.0}, "1e20_per_cm3_as_percent_of_the_atoms": 0.1}, "series": ["Defects on C's site in 3C-SiC, at a charge of +1, as scatterers of heat", "Te on C's site in 3C-SiC, at each charge, as a scatterer of heat", "Te on C's site in different crystals, at a charge of +1, as a scatterer of heat"], "method": {"programs": "VASP 6.6.1 for the forces, phono3py 4.13 for three-phonon scattering and the Boltzmann equation, FourPhonon 1.3 for four-phonon scattering, and our own scripts for the sum over the three lowest branches, isotope scattering (by Tamura's formula), relaxations, force constants and T-matrix", "steps": ["The defect's spin and starting structure were taken from a separate search of ours in VASP, among several structures.", "It was relaxed in r²SCAN in supercells of 64 and 216 sites, and from r²SCAN's structure in HSE06 and in PBEsol in 64, each at that method's own lattice constants, in a uniform background charge, with its spin held. Since one k-point can distort a defect in the small supercell, r²SCAN relaxed it there with 4 symmetric ones, and the force that one alone then leaves was taken out of the other two methods' relaxations. Its distances and stretching constants are given for the large supercell in r²SCAN, and for the small one in the other two. ", "In each of those, force constants were calculated for the guest and its first neighbours, and for any far-moved or spin-bearing atoms and their neighbours, by moves of ±0.02 Å, with symmetry used for equivalent atoms. HSE06 and PBEsol take the change from the small supercell to the large one from r²SCAN. Further out, to about 8 Å, the change in the force constants comes from the defect's strain and the pure crystal's third-order constants.", "Each phonon's rate of scattering is the T-matrix's, which holds to all orders for one defect in an endless crystal (after Mingo and others, 2010). It's averaged over the defect's orientations, multiplied by the concentration, and added to the phonon's other rates. A rate that is given for a frequency is a weighted mean over the phonons within about 12% of it, each scaled to it as the fourth power (or within about 20% and as the square, for the pure crystal's). So near a sharp resonance it can be far from the rate at that very frequency. Mass and bonds interfere, so their separate parts don't add up to the whole. A resonance here is a frequency at which one scattering channel's phase shift rises through an odd multiple of π/2, where that channel scatters as strongly as it can. It may be sharp or very broad, and is counted only if the shift goes on by at least 0.1π before it falls back. The shifts are found with the crystal's spectrum smoothed over about 0.2% of its highest frequency, so a resonance that needs a sharper feature of that spectrum, such as a flat band's edge, isn't counted. In 200 tests on coarser grids of frequencies and wavevectors, 96% gave the same result within 3%. In the others the lowest resonance moved by up to 60%, or was found on only one grid.", "The pure crystal was relaxed in each method, at 0 K and with no thermal expansion. HSE06's was relaxed in r²SCAN with the hybrid's change in the forces and stress added, as found in a supercell of 64 atoms.", "Its harmonic force constants come from moving each atom by ±0.02 Å, in r²SCAN in a supercell of 216 atoms. HSE06's and PBEsol's are those, plus the method's own difference from r²SCAN in 64 atoms. Each supercell has one k-point, away from Γ, and a cutoff of 420 eV. The dipoles' long-range part has VASP's Born charges in PBEsol, and the electronic permittivity in r²SCAN from our DFT code. It's multiplied by 1.02 in HSE06 and 0.92 in PBEsol, as fitted to their distant force constants.", "Its third- and fourth-order constants were fitted to the forces in small, randomly shaken supercells, in r²SCAN and in PBEsol. HSE06 has no fit of its own. It takes r²SCAN's, with the third order multiplied by 1.02, the ratio of the two methods' cubic forces in one shaken supercell.", "The conductivity is the lattice's alone, with three-phonon, four-phonon and natural isotope scattering, and is a mean over directions unless one is named. Relaxation times were summed over a mesh of 29,791 wavevectors, except in the three lowest branches, which our own script summed over 6,000 distinct ones that crowd towards Γ. There the three- and four-phonon rates are interpolated, with the three-phonon ones near Γ calculated on meshes two and four times as fine. For longer waves than were calculated, both are taken to fall as the square of the frequency. What the full solution of the Boltzmann equation adds to the relaxation times' result was taken from a mesh of 9,261 wavevectors, and the tunnelling between branches was added."], "known_error": "This method missed our pass mark against measurements at 300 K. For 11 impurities that give few free carriers, r²SCAN's added thermal resistivity is typically off by a factor of 1.6, either way, where the mark was 1.5. The worst three are off by 2.5 to 3, and the conductivity itself typically by 22%. Of 21 pairs of their samples that differ clearly, 15 are in the right order. A twelfth impurity gave no result. It's much worse for dopants that give free carriers. For five in Si, 3C-SiC and GaN, the measured added resistivity is typically four times r²SCAN's, and can be far more, probably because the carriers' own scattering is left out. So these values aren't those of a crystal with that many free carriers. The change in the force constants is cut off beyond the nearest atoms, in every method alike. Against r²SCAN's own forces for a frozen sound wave, on ten dopants, that put the bonds' part of the scattering off by about 10% in the middle of the acoustic band, and by a typical factor of 1.5 (2.7 at worst) at the lowest frequencies tested, either way. Against published calculations of 12 defects, r²SCAN's added resistivity is within 40% for nine. For three shallow dopants it's about two to four times smaller than theirs, which we haven't explained."}, "results": {"r²SCAN": {"mean_conductivity_at_300_K_without_free_carriers_W_per_m_K": {"pure": 477, "1e17 per cm³": 472, "1e18 per cm³": 442, "1e19 per cm³": 345, "1e20 per cm³": 160, "1e21 per cm³": 41.3}, "defects_per_cm3_that_lower_it_by": {"a tenth": 1.6e+18, "half": 3.9e+19}, "with_1e20_defects_per_cm3": {"fall_at_300_K_percent": 66, "added_thermal_resistivity_at_300_K_m_K_per_kW": 4.2, "conductivity_at_300_K_with_part_of_the_scattering_W_per_m_K": {"the change of mass alone": 168, "the change of the bonds alone": 281}, "other_conductivities_W_per_m_K": {"at 200 K": {"pure": 921, "with_defects": 201}, "at 400 K": {"pure": 317, "with_defects": 134}, "at 600 K": {"pure": 190, "with_defects": 101}, "with boundaries that limit free paths to 20 nm, at 300 K": {"pure": 37.9, "with_defects": 29.1}, "with boundaries that limit free paths to 100 nm, at 300 K": {"pure": 115, "with_defects": 61.9}, "with boundaries that limit free paths to 1000 nm, at 300 K": {"pure": 282, "with_defects": 95.4}}, "below_which_half_of_the_heat_is_carried_by_relaxation_times_at_300_K": {"frequency_THz": {"pure": 5.7}, "free_path_nm": {"pure": 470}}, "mean_scattering_rates_of_phonons_at_300_K_per_ns": {"2 THz": {"by_the_defects": 2.1, "by_their_mass_alone": 1.5, "by_their_bonds_alone": 0.078, "in_the_pure_crystal": 1.9}, "3 THz": {"by_the_defects": 37, "by_their_mass_alone": 13, "by_their_bonds_alone": 0.47, "in_the_pure_crystal": 9.2}, "4 THz": {"by_the_defects": 800, "by_their_mass_alone": 110, "by_their_bonds_alone": 1.9, "in_the_pure_crystal": 8.1}, "6 THz": {"by_the_defects": 71, "by_their_mass_alone": 270, "by_their_bonds_alone": 28, "in_the_pure_crystal": 25}, "8 THz": {"by_the_defects": 100, "by_their_mass_alone": 79, "by_their_bonds_alone": 160, "in_the_pure_crystal": 28}, "12 THz": {"by_the_defects": 110, "by_their_mass_alone": 75, "by_their_bonds_alone": 96, "in_the_pure_crystal": 100}}}, "lowest_resonance": {"frequency_THz": 3.9}, "the_guest's_neighbours": [{"to": "4 Si", "distance_Å": 2.36, "stretching_constant_eV_per_Å2": 13.7}], "C's_neighbours_in_the_pure_crystal": [{"to": "4 Si", "distance_Å": 1.89, "stretching_constant_eV_per_Å2": 10.0}], "principal_stiffnesses_against_moving_that_atom_alone_eV_per_Å2": {"Te": [25.3, 25.3, 25.3], "C in the pure crystal": [25.4, 25.4, 25.4]}}, "HSE06": {"mean_conductivity_at_300_K_without_free_carriers_W_per_m_K": {"pure": 517, "1e17 per cm³": 510, "1e18 per cm³": 476, "1e19 per cm³": 363, "1e20 per cm³": 163, "1e21 per cm³": 41.7}, "defects_per_cm3_that_lower_it_by": {"a tenth": 1.4e+18, "half": 3.4e+19}, "with_1e20_defects_per_cm3": {"fall_at_300_K_percent": 69, "added_thermal_resistivity_at_300_K_m_K_per_kW": 4.2, "conductivity_at_300_K_with_part_of_the_scattering_W_per_m_K": {"the change of mass alone": 174, "the change of the bonds alone": 298}, "other_conductivities_W_per_m_K": {"at 200 K": {"pure": 986, "with_defects": 203}, "at 400 K": {"pure": 344, "with_defects": 137}, "at 600 K": {"pure": 207, "with_defects": 104}, "with boundaries that limit free paths to 20 nm, at 300 K": {"pure": 39.1, "with_defects": 29.5}, "with boundaries that limit free paths to 100 nm, at 300 K": {"pure": 121, "with_defects": 62.5}, "with boundaries that limit free paths to 1000 nm, at 300 K": {"pure": 305, "with_defects": 96.4}}, "below_which_half_of_the_heat_is_carried_by_relaxation_times_at_300_K": {"frequency_THz": {"pure": 5.8}, "free_path_nm": {"pure": 510}}, "mean_scattering_rates_of_phonons_at_300_K_per_ns": {"2 THz": {"by_the_defects": 2.0, "by_their_mass_alone": 1.5, "by_their_bonds_alone": 0.082, "in_the_pure_crystal": 1.9}, "3 THz": {"by_the_defects": 32, "by_their_mass_alone": 13, "by_their_bonds_alone": 0.49, "in_the_pure_crystal": 8.5}, "4 THz": {"by_the_defects": 790, "by_their_mass_alone": 110, "by_their_bonds_alone": 2.0, "in_the_pure_crystal": 7.4}, "6 THz": {"by_the_defects": 80, "by_their_mass_alone": 270, "by_their_bonds_alone": 24, "in_the_pure_crystal": 22}, "8 THz": {"by_the_defects": 110, "by_their_mass_alone": 80, "by_their_bonds_alone": 180, "in_the_pure_crystal": 28}, "12 THz": {"by_the_defects": 110, "by_their_mass_alone": 73, "by_their_bonds_alone": 94, "in_the_pure_crystal": 91}}}, "lowest_resonance": {"frequency_THz": 4.0}, "the_guest's_neighbours": [{"to": "4 Si", "distance_Å": 2.34, "stretching_constant_eV_per_Å2": 14.4}], "C's_neighbours_in_the_pure_crystal": [{"to": "4 Si", "distance_Å": 1.88, "stretching_constant_eV_per_Å2": 10.5}], "principal_stiffnesses_against_moving_that_atom_alone_eV_per_Å2": {"Te": [25.6, 25.6, 25.6], "C in the pure crystal": [26.1, 26.1, 26.1]}}, "PBEsol": {"mean_conductivity_at_300_K_without_free_carriers_W_per_m_K": {"pure": 463, "1e17 per cm³": 457, "1e18 per cm³": 426, "1e19 per cm³": 327, "1e20 per cm³": 149, "1e21 per cm³": 38.7}, "defects_per_cm3_that_lower_it_by": {"a tenth": 1.4e+18, "half": 3.5e+19}, "with_1e20_defects_per_cm3": {"fall_at_300_K_percent": 68, "added_thermal_resistivity_at_300_K_m_K_per_kW": 4.5, "conductivity_at_300_K_with_part_of_the_scattering_W_per_m_K": {"the change of mass alone": 159, "the change of the bonds alone": 267}, "other_conductivities_W_per_m_K": {"at 200 K": {"pure": 892, "with_defects": 189}, "at 400 K": {"pure": 306, "with_defects": 124}, "at 600 K": {"pure": 182, "with_defects": 93.3}, "with boundaries that limit free paths to 20 nm, at 300 K": {"pure": 37.5, "with_defects": 28.3}, "with boundaries that limit free paths to 100 nm, at 300 K": {"pure": 113, "with_defects": 59.3}, "with boundaries that limit free paths to 1000 nm, at 300 K": {"pure": 279, "with_defects": 90.8}}, "below_which_half_of_the_heat_is_carried_by_relaxation_times_at_300_K": {"frequency_THz": {"pure": 5.5}, "free_path_nm": {"pure": 510}}, "mean_scattering_rates_of_phonons_at_300_K_per_ns": {"2 THz": {"by_the_defects": 2.5, "by_their_mass_alone": 1.8, "by_their_bonds_alone": 0.1, "in_the_pure_crystal": 2.6}, "3 THz": {"by_the_defects": 56, "by_their_mass_alone": 17, "by_their_bonds_alone": 0.62, "in_the_pure_crystal": 8.7}, "4 THz": {"by_the_defects": 630, "by_their_mass_alone": 170, "by_their_bonds_alone": 2.6, "in_the_pure_crystal": 7.2}, "6 THz": {"by_the_defects": 71, "by_their_mass_alone": 190, "by_their_bonds_alone": 45, "in_the_pure_crystal": 25}, "8 THz": {"by_the_defects": 120, "by_their_mass_alone": 73, "by_their_bonds_alone": 160, "in_the_pure_crystal": 32}, "12 THz": {"by_the_defects": 120, "by_their_mass_alone": 88, "by_their_bonds_alone": 80, "in_the_pure_crystal": 100}}}, "lowest_resonance": {"frequency_THz": 3.8}, "the_guest's_neighbours": [{"to": "4 Si", "distance_Å": 2.36, "stretching_constant_eV_per_Å2": 13.5}], "C's_neighbours_in_the_pure_crystal": [{"to": "4 Si", "distance_Å": 1.89, "stretching_constant_eV_per_Å2": 10.1}], "principal_stiffnesses_against_moving_that_atom_alone_eV_per_Å2": {"Te": [23.4, 23.4, 23.4], "C in the pure crystal": [24.3, 24.3, 24.3]}}}, "agreement": "At 300 K, 1e20 of these defects per cm³ lower the mean conductivity by 66% in r²SCAN, 69% in HSE06 and 68% in PBEsol. So the methods agree closely on the added resistivity, whose largest value is 1.10 times the smallest. Beside that of the C that it replaces, the guest's mean stiffness is the same in r²SCAN, 2% lower in HSE06 and 4% lower in PBEsol. In every method the change of mass alone scatters more than that of the bonds. The lowest resonance is at 3.9 THz in r²SCAN, 4.0 THz in HSE06 and 3.8 THz in PBEsol.", "structure": {"host": {"cell_in_Å": {"r²SCAN": {"a": 4.354}, "HSE06": {"a": 4.344}, "PBEsol": {"a": 4.358}}, "sites_in_r²SCAN": [["Si", "4a", 0.0, 0.0, 0.0], ["C", "4c", 0.25, 0.25, 0.25]], "starting_structure": "a measured one from the Crystallography Open Database"}, "the_guest's_place_in_r²SCAN_as_fractions_of_the_cell": [0.249, 0.25, 0.251], "nearby_atoms_in_r²SCAN_in_Å_from_the_guest_with_x_along_a_and_y_in_the_plane_of_a_and_b": [["Te", 0.0, 0.0, 0.0], ["Si", 1.36, 1.36, -1.36], ["Si", -1.36, -1.36, -1.36], ["Si", 1.36, -1.36, 1.36], ["Si", -1.36, 1.36, 1.36], ["C", -2.24, -2.24, 0.0], ["C", 0.0, -2.24, 2.24], ["C", -2.24, 0.0, 2.24], ["C", 2.24, 2.24, 0.0], ["C", -2.24, 0.01, -2.24], ["C", 0.0, 2.24, -2.24], ["C", 2.24, 0.01, 2.24], ["C", 2.24, -2.24, -0.01], ["C", 0.01, -2.24, -2.24], ["C", 2.24, 0.0, -2.24], ["C", -2.24, 2.24, -0.01], ["C", 0.01, 2.24, 2.24]]}, "notes": {"on all the methods": ["These values are for this defect alone, spread at random, with no clusters or precipitates. The higher concentrations may be far more than the crystal can dissolve.", "A charged defect comes with free carriers or with other defects that balance its charge, and their own scattering is left out, as is any heat that carriers conduct. For a shallow dopant, the free carriers can scatter more than the dopant does.", "The charge's pull on the ions is included only within the supercell. In 16 tests in r²SCAN, carrying it on to 11 Å by Coulomb's law typically raised the added resistivity by about 10% (from −4 to +21%), so it's probably a little low here, unless other charges screen that pull. The rates at the lowest frequencies typically rose by half, and at most nearly threefold, while some others fell. In 56 more tests it moved the lowest resonance by over 10% in about a tenth, and at most by a factor of two.", "Scattering by the defect's spin, or by its hopping between equivalent distortions, is left out.", "Spin–orbit coupling is left out.", "In r²SCAN, the added resistivity at 1e20 per cm³ changes by 7.2% without the finest mesh of wavevectors, by relaxation times.", "The pure crystal's own force constants and scattering rates were calculated once beforehand, in 93 core-hours, which the runs below leave out.", "VASP prints its BRMIX warning once in a charged cell's first, rough run, since that starts from neutral atoms' density. That one is harmless."]}, "run_times": ["r²SCAN relaxation in VASP, 2 runs (64 to 216 atoms): 512 to 1,540 s each on 32 vCPUs (Intel Xeon).", "r²SCAN relaxation in VASP (64 atoms): 74 s on 16 vCPUs (Intel Xeon).", "r²SCAN force constants in VASP (64 atoms): 681 s on 16 vCPUs (AMD EPYC).", "the change in the force constants, and the supercell's stability, 4 runs: 1 to 2 s each on 4 vCPUs (AMD EPYC, Intel Xeon).", "r²SCAN force constants in VASP, 3 runs (216 atoms): 1,328 to 2,485 s each on 32 vCPUs (Intel Xeon).", "the T-matrix, and the Boltzmann equation in phono3py, 3 runs: 262 to 337 s each on 16 vCPUs (AMD EPYC, Intel Xeon).", "the scattering's phase shifts, for any resonances, 3 runs: 69 to 105 s each on 16 vCPUs (AMD EPYC).", "HSE06 relaxation in VASP (64 atoms): 281 s on 16 vCPUs (AMD EPYC).", "HSE06 single point, with the orbitals' phases, in VASP (64 atoms): 168 s on 16 vCPUs (AMD EPYC).", "HSE06 force constants in VASP (64 atoms): 1,973 s on 16 vCPUs (AMD EPYC).", "PBEsol relaxation in VASP (64 atoms): 253 s on 16 vCPUs (AMD EPYC).", "PBEsol force constants in VASP (64 atoms): 410 s on 16 vCPUs (AMD EPYC)."]}